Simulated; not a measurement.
{"formula": "Fe3AuO", "space_group": "Cmcm", "property": "plasma frequency and Fermi velocity", "method": {"name": "r²SCAN", "program": "The DFT code and BoltzTraP2 26.3.1", "known_error": "In our tests on 28 metals, its plasma frequencies missed the measured ones by 13% in the median and were mostly too high, most of all in the magnets Fe and FeSn, at 1.7 and 2.6 times the measured."}, "notes": ["BoltzTraP2 interpolated the bands from 736 irreducible k-points. The sums over the Fermi surface are at 300 K, without spin–orbit coupling. The plasma frequency is Drude's, unscreened. All electrons are taken to have one mean free path λ, which isn't calculated. Correlations that make electrons heavier are left out.", "These are the figures of the magnetic order that is given, and can change much with that order.", "The remaining notes are on the crystal's structure and ground state.", "r²SCAN can give a metal moments that are too large, or that the real one lacks, and can choose the wrong order.", "r²SCAN puts the magnetic metals Cr, Fe and Co too low in energy beside many of their compounds, so this crystal's energy above the hull may be too high."], "caution": "The crystal's structure or ground state is in some doubt; see the notes after the results.", "structure": {"cell": {"a": 2.77, "b": 10.223, "c": 8.804}, "sites": [["Fe", "4c", 0, 0.0011, 0.25], ["Fe", "8f", 0, 0.3549, 0.528], ["Au", "4c", 0, 0.2677, 0.25], ["O", "4a", 0, 0, 0]], "relaxed_in": "r²SCAN", "starting_structure": "a calculated one from the Alexandria database"}, "values": {"plasma_frequency_eV": 4.05, "rms_fermi_velocity_1e5_m_per_s": 4.74, "resistivity_times_mean_free_path_1e-16_ohm_m2": 17.5, "lowest_plasma_frequency_eV": 3.03, "highest_plasma_frequency_eV": 4.97, "resistivity_times_mean_free_path_along_best_axis_1e-16_ohm_m2": 13.6, "resistivity_times_mean_free_path_along_worst_axis_1e-16_ohm_m2": 24.7, "spin_polarisation_of_current_percent": 62}, "ground_state": {"method": "r²SCAN", "program": "dft", "energy_above_hull_meV_per_atom": 230, "magnetic_order": "ferromagnetic"}, "notes_on_the_results": {"notes": ["The plasma frequency is 4.97 eV along a, 3.91 along c and 3.03 along b, with a root mean square of 4.05.", "The resistivity times λ is 13.6 × 10⁻¹⁶ Ω m² along a, 17.4 along c and 24.7 along b, with a harmonic mean of 17.5.", "The mean plasma frequency is 3.64 eV for the majority spin and 1.77 eV for the minority spin, which add in squares. In these sums the two spins have 0.10 and 0.24 states per eV and atom, with root-mean-square velocities of 7.79 and 2.48 × 10⁵ m/s. With one relaxation time, the current's spin polarisation is 62%, in favour of the majority spin.", "The remaining notes are on the crystal's structure and ground state.", "The crystal's relaxation began in space group C222_1 with 10 atoms in the primitive cell, and ended within 0.03 Å of the higher symmetry of space group Cmcm.", "The search of magnetic orders also led to another form, with space group Amm2 and 12.62 Å³ per atom, which is 10 meV per atom lower, and which the energy above the hull doesn't count."]}, "run_times": {"this_property": ["r²SCAN single point with band energies, 6 runs (10 atoms, 800 k-points, spin-polarised): from 28 s (bands at 134 k-points) to 38 s (bands at 320 k-points) on 16 vCPUs (AMD EPYC), summing to 3.3 min.", "BoltzTraP2, band interpolation and Boltzmann transport, 3 runs (10 atoms): from 35 s (14 bands, 134 irreducible k-points) to 40 s (16 bands, 306 irreducible k-points) on 4 vCPUs (AMD EPYC), summing to 1.9 min.", "Together these used 61 vCPU-minutes."]}}